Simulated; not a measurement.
{"formula": "Rh2CrSi", "space_group": "Cmcm", "property": "band gap", "method": {"name": "HSE06, without phonons or spin–orbit coupling", "program": "dft", "known_error": "In our tests HSE06 closed several narrow gaps, of up to 0.3 eV, and an optical one of 0.75 eV. A zero can also be false where the real crystal has a lower symmetry."}, "notes": ["The remaining notes are on the crystal's structure and ground state.", "r²SCAN puts the magnetic metals Cr, Fe and Co too low in energy beside many of their compounds, so one that has been made can seem unstable, most of all where that element is among its competing phases.", "r²SCAN can give a metal moments that are too large, or that the real one lacks, and can choose the wrong order."], "caution": "The crystal's structure or ground state is in some doubt; see the notes after the results.", "structure": {"cell": {"a": 2.853, "b": 10.57, "c": 7.092}, "sites": [["Rh", "8f", 0, 0.1311, 0.0446], ["Cr", "4c", 0, 0.4706, 0.25], ["Si", "4c", 0, 0.7552, 0.25]], "relaxed_in": "r²SCAN", "starting_structure": "a calculated one from the Alexandria database"}, "values": {"band_gap_eV": 0.0}, "ground_state": {"method": "r²SCAN", "program": "dft", "energy_above_hull_meV_per_atom": 11, "band_gap_eV": 0.0, "magnetic_order": "antiferromagnetic"}, "notes_on_the_results": {"notes": ["The remaining notes are on the crystal's structure and ground state.", "The crystal lies 11 meV per atom above another structure of this formula, one built by analogy with a form of Rh₂CrSn, in space group I4/mmm.", "In its magnetic order, a distortion strains the crystal by up to 0.3% and shifts atoms by up to 0.01 Å, which is averaged out in the structure that is given."]}, "run_times": {"this_property": ["HSE06 single point with band energies (16 atoms, 72 k-points, bands at 11 k-points, spin-polarised): 59 s on 16 vCPUs (AMD EPYC).", "HSE06 single point (16 atoms, 72 k-points, spin-polarised): 79 s on 16 vCPUs (Intel Xeon).", "Together these used 37 vCPU-minutes."]}}